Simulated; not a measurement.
{"formula": "PdSbTe", "space_group": "P2_13", "property": "optical response and colour of a metal", "method": {"name": "r²SCAN", "program": "dft", "known_error": "In our tests on 21 metals, its reflectance near 633 nm missed the measured one by 4 percentage points in the median, but by 19 to 28 in copper, TiN and AuAl₂, and in an earlier test by 38 in VN."}, "notes": ["The spectrum is that of independent particles, without local fields or spin–orbit coupling. The free electrons' damping isn't calculated, but taken as 0.1 eV. The transitions between bands are smeared by 0.1 eV, and their lifetimes, which would smooth peaks and dips, are left out.", "A reflectance is a flat surface's at normal incidence, and the colour is that of its mirror reflection in daylight. They and ε are means over polarisations. The film is free-standing and has that mean ε, and the sunlight is AM1.5G. The sphere is far smaller than the wavelength, and a value for a range is a mean over photon energy. The dip is the lowest clear local minimum from 390 to 750 nm, and its place is only rough.", "The lowest plasmon is taken as the first energy at which ε₁ rises through zero with an ε₂ under 2, or under 5 if that zero is sharp. The strongest peak of energy loss can lie far higher. Over 8 eV ε₁ often grazes zero, so the plasmon can be many eV wide, and another zero could have counted. Its energy hasn't been tested against measurement."], "values": {"unscreened_plasma_energy_of_free_electrons_eV": 3.7, "lowest_plasmon_eV": 17.44, "interband_onset_eV": null, "reflectance_percent": {"450 nm": 60, "550 nm": 51, "633 nm": 53, "650 nm": 53}, "permittivity_at_633_nm": {"ε1": 3.1, "ε2": 22}, "dip_in_reflectance": {"wavelength_nm": 570, "reflectance_percent": 49}, "interband_ε2": {"0.5 eV": 68, "0.75 eV": 33, "1 eV": 25, "1.25 eV": 26, "1.5 eV": 24, "2 eV": 21, "3 eV": 17, "5 eV": 5.5}, "colour_CIELAB": {"L*": 77, "a*": 2, "b*": -7, "C*": 7}, "sunlight_absorbed_by_an_opaque_piece_percent": 43, "daylight_through_a_10_nm_film_percent": 20, "absorption_of_a_small_sphere_in_water_um2_per_um3": {"400 to 700 nm": 11, "700 to 1350 nm": 5.4}, "mean_interband_ε2_from_800_to_2500_nm": 31}, "structure": {"cell": {"a": 6.61}, "sites": [["Pd", "4a", 0.2453, 0.2453, 0.2453], ["Sb", "4a", 0.6239, 0.6239, 0.6239], ["Te", "4a", 0.8753, 0.8753, 0.8753]], "relaxed_in": "r²SCAN", "starting_structure": "a measured one from the Crystallography Open Database"}, "ground_state": {"method": "r²SCAN", "program": "dft", "energy_above_hull_meV_per_atom": 0, "magnetic_order": "none"}, "notes_on_the_results": {"notes": ["The mean ε₁ first rises through zero at 0.96 eV, but with an ε₂ of 25 that is too damped to count as a plasmon. The lowest zero that is sharp, or has little loss, is the plasmon at 17.44 eV.", "Up to 8 eV, the mean ε₂ of the transitions between bands has a local peak of 26 at 2.5 eV. It is already over 1 at 0.3 eV, the lowest energy that is looked at, so no onset is given. A clear window, in which it stays under 1 just above the plasmon, is looked for only where the plasmon lies under 5 eV.", "Between 0.5 and 5 eV, a small sphere of it in water absorbs with its most prominent peak at 2.10 eV, where its cross-section for each volume is 10 μm² per μm³ and ε is 4.0 + 19i. By 5 eV that cross-section has risen further, to 90. The sphere's plasmon needs ε₁ near −3.5 and a small ε₂."]}, "run_times": {"this_property": ["r²SCAN single point with independent-particle optics (12 atoms, 250 k-points, 101 empty bands): 33 min on 4 vCPUs (AMD EPYC)."]}}